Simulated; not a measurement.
{"formula": "Yb2Ni12P7", "space_group": "P-6", "property": "sound speeds, the Debye temperature, and rough estimates of the thermal conductivity", "method": {"name": "Christoffel's equation for sound, starting from the crystal as relaxed in revPBE+D3", "program": "dft", "run_in": "revPBE+D3", "by_quantity": ["Debye temperature, longitudinal speed of sound, transverse speed of sound: revPBE+D3, from the elastic constants"], "in_general": "The elastic constants, from strained cells in the ground state's own method, give the speeds and the Debye temperature. Cahill's model gives the conductivity of a glass, and Slack's formula a rough one for the crystal, with no scattering calculated and the anharmonicity guessed from Poisson's ratio. In our test on 51 measured crystals, with r²SCAN's elastic constants, Slack's was typically off by a factor of 2.6, either way. The ground state's own program gives the stresses. Our own scripts fit the elastic constants to them, and apply the published formulas."}, "structure": {"cell": {"a": 8.911, "c": 3.565}, "sites": [["Yb", "1a", 0, 0, 0], ["Yb", "1d", "1/3", "2/3", 0.5], ["Ni", "3j", 0.1001, 0.3911, 0], ["Ni", "3j", 0.3917, 0.2127, 0], ["Ni", "3k", 0.0484, 0.7635, 0.5], ["Ni", "3k", 0.5436, 0.1172, 0.5], ["P", "1e", "2/3", "1/3", 0], ["P", "3j", 0.0764, 0.6248, 0], ["P", "3k", 0.2574, 0.0393, 0.5]], "relaxed_in": "revPBE+D3", "starting_structure": "a calculated one from the Materials Project"}, "values": {"longitudinal_sound_speed_of_a_polycrystal_in_km/s": 5.9, "shear_sound_speed_of_a_polycrystal_in_km/s": 3.05, "Debye_mean_of_the_sound_speeds_in_km/s": 3.42, "highest_sound_speed_in_any_direction_in_km/s": 6.05, "lowest_sound_speed_in_any_direction_in_km/s": 2.97, "acoustic_impedance_of_a_polycrystal_in_MRayl": 50.7, "Debye_temperature_from_the_elastic_constants_in_K": 448, "least_lattice_thermal_conductivity_at_300_K_by_Cahill's_model_in_W/(m_K)": 1.11, "lattice_thermal_conductivity_at_300_K_by_Slack's_formula_in_W/(m_K)": null}, "notes_on_the_results": {"notes": ["Sound, from the elastic constants by the DFT code's revPBE+D3: in a polycrystal 5.90 km/s lengthwise and 3.05 in shear, from a bulk modulus of 193 GPa, a shear modulus of 80.0 GPa and a density of 8.58 g/cm³. Its acoustic impedance is 50.7 MRayl.", "The three waves' speeds in km/s are 6.05, 3.18 and 3.01 along a; 5.59, 3.01 and 3.01 along c. Over all directions they range from 2.97 to 6.05.", "Debye temperature: 448 K, from a mean speed of 3.42 km/s, which is over the single crystal's directions and weights the slowest waves most.", "Cahill's model gives 1.11 W/(m K) at 300 K for the conductivity that its lattice would have as a glass, which is roughly the least that it could have.", "In revPBE+D3 it is a metal, whose electrons carry and scatter heat, so Slack's estimate is left out."]}, "run_times": {"this_calculation": ["revPBE+D3 relaxation in a fixed cell for the elastic constants, 4 runs (21 atoms, 1,216 k-points, 5 steps): 5.6 to 96 min each on 16 vCPUs, summing to 2.3 h."]}}